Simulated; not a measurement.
{"formula": "CaNi3AgB", "space_group": "P6/mmm", "property": "plasma frequency and Fermi velocity", "method": {"name": "r²SCAN", "program": "The DFT code and BoltzTraP2 26.3.1", "known_error": "In our tests on 28 metals, its plasma frequencies missed the measured ones by 13% in the median and were mostly too high, most of all in the magnets Fe and FeSn, at 1.7 and 2.6 times the measured."}, "notes": ["BoltzTraP2 interpolated the bands from 650 irreducible k-points. The sums over the Fermi surface are at 300 K, without spin–orbit coupling. The plasma frequency is Drude's, unscreened. All electrons are taken to have one mean free path λ, which isn't calculated. Correlations that make electrons heavier are left out."], "structure": {"cell": {"a": 5.15, "c": 7.077}, "sites": [["Ca", "1a", 0, 0, 0], ["Ca", "1b", 0, 0, 0.5], ["Ni", "6i", 0.5, 0, 0.3134], ["Ag", "2c", "1/3", "2/3", 0], ["B", "2d", "1/3", "2/3", 0.5]], "relaxed_in": "r²SCAN", "starting_structure": "a calculated one, made by putting other elements into a structure from the Materials Project or the Crystallography Open Database and relaxing it with the learned potential PET-OMat"}, "values": {"plasma_frequency_eV": 3.75, "rms_fermi_velocity_1e5_m_per_s": 4.97, "resistivity_times_mean_free_path_1e-16_ohm_m2": 18.4, "lowest_plasma_frequency_eV": 2.76, "highest_plasma_frequency_eV": 5.2, "resistivity_times_mean_free_path_along_best_axis_1e-16_ohm_m2": 10.7, "resistivity_times_mean_free_path_along_worst_axis_1e-16_ohm_m2": 28.7}, "ground_state": {"method": "r²SCAN", "program": "dft", "energy_above_hull_meV_per_atom": 0, "magnetic_order": "none"}, "notes_on_the_results": {"notes": ["The plasma frequency is 2.76 eV in the ab plane and 5.20 along c, with a root mean square of 3.75. On their own k-mesh, these sums have 0.30 states per eV and atom at the Fermi level.", "The resistivity times λ is 28.7 × 10⁻¹⁶ Ω m² in the ab plane and 10.7 along c, with a harmonic mean of 18.4."]}, "run_times": {"this_property": ["r²SCAN single point with band energies (12 atoms, 384 k-points, bands at 48 k-points): 25 s on 4 vCPUs (AMD EPYC).", "r²SCAN single point with band energies, 6 runs (12 atoms, 384 k-points): from 9 s (bands at 126 k-points) to 25 s (bands at 320 k-points) on 16 vCPUs (AMD EPYC), summing to 1.8 min.", "BoltzTraP2, band interpolation and Boltzmann transport, 4 runs (12 atoms, 5 bands): from 4 s (126 irreducible k-points) to 6 s (650 irreducible k-points) on 4 vCPUs, summing to 19 s.", "Together these used 31 vCPU-minutes."]}}